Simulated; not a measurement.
{"formula": "Ca3LaBi3", "space_group": "P2_13", "property": "electric field gradients and quadrupole couplings", "method": {"name": "r²SCAN+rVV10", "program": "dft", "known_error": "In our tests on 74 crystals, 83 quadrupole couplings of various elements lay typically 10% from the measured ones, and within 25% four times in five, though small ones can be far off."}, "notes": ["The gradients are for atoms at rest. Vzz is the tensor's principal value of largest size. A coupling is the size of eQVzz/h, for the isotope's tabulated quadrupole moment Q (Stone, IAEA, INDC(NDS)-0833, 2021, and for Bi arXiv:2503.19488). A site's number counts its element's sites in the structure's order. The gradients are calculated with harder PAW data than usual, which can change the gradients at elements other than Bi by about a tenth.", "Spin–orbit coupling is left out, which can move the gradients at and beside Bi. In our tests it moved some heavy elements' by next to nothing, and Bi's in Bi₂Se₃ by over half.", "The remaining notes are on the crystal's structure and ground state.", "The ground state's band edges weren't searched for again with spin–orbit coupling, so its gap with that may be too wide. The ground state's two gaps alone don't show whether spin–orbit coupling has inverted the bands.", "Without spin–orbit coupling, the gap in r²SCAN+rVV10 of a compound of Pb, Bi or Po can be far wider than the real one, as it is in PbTe and Bi₂Te₃.", "With spin–orbit coupling a gap in r²SCAN+rVV10 is usually too narrow, unless the bands are inverted, so it needn't be nearer the real one than the gap without."], "caution": "Some of these results are doubtful; see the notes after them.", "values": {"sites": {"Ca1": {"Vzz_1e21_V_per_m2": -0.5, "asymmetry": 0.0, "isotope": "43Ca", "quadrupole_coupling_size_MHz": 0.498, "highest_NQR_line_MHz": 0.107}, "Ca2": {"Vzz_1e21_V_per_m2": -0.58, "asymmetry": 0.0, "isotope": "43Ca", "quadrupole_coupling_size_MHz": 0.576, "highest_NQR_line_MHz": 0.124}, "Ca3": {"Vzz_1e21_V_per_m2": -0.46, "asymmetry": 0.0, "isotope": "43Ca", "quadrupole_coupling_size_MHz": 0.457, "highest_NQR_line_MHz": 0.098}, "La": {"Vzz_1e21_V_per_m2": -3.14, "asymmetry": 0.0, "isotope": "139La", "quadrupole_coupling_size_MHz": 15.7, "highest_NQR_line_MHz": 3.35}, "Bi": {"Vzz_1e21_V_per_m2": 16.4, "asymmetry": 0.86, "Vzz_axis": "at 71° to its shortest bond (to Ca)", "isotope": "209Bi", "quadrupole_coupling_size_MHz": 167, "highest_NQR_line_MHz": 26.1}}}, "structure": {"cell": {"a": 9.691}, "sites": [["Ca", "4a", 0.0712, 0.0712, 0.0712], ["Ca", "4a", 0.5744, 0.5744, 0.5744], ["Ca", "4a", 0.8209, 0.8209, 0.8209], ["La", "4a", 0.3189, 0.3189, 0.3189], ["Bi", "12b", 0.0025, 0.7496, 0.123]], "relaxed_in": "r²SCAN+rVV10", "starting_structure": "a guess, made by putting other elements into another crystal's structure, and relaxing or resizing it with learned potentials"}, "ground_state": {"method": "r²SCAN+rVV10", "program": "dft", "energy_above_hull_meV_per_atom": 0, "magnetic_order": "none"}, "notes_on_the_results": {"notes": ["By Löwdin's projections, Bi's p orbital along the axis of Vzz holds 1.35 electrons, and the two across it 1.38 each on average. These counts move charge from anions to cations, so they compare only between sites with like neighbours, and to about 0.03 electron. In our tests an imbalance of under 0.2 electron followed the gradient poorly.", "Where the asymmetry is near 1, Vzz's sign and axis say little."]}, "run_times": {"this_property": ["r²SCAN+rVV10 single point with electric field gradients (28 atoms, 54 k-points, 800 eV cutoff): 61 s on 16 vCPUs (AMD EPYC).", "r²SCAN+rVV10 single point (28 atoms, 54 k-points): 41 s on 16 vCPUs (AMD EPYC).", "Together these used 27 vCPU-minutes."]}}